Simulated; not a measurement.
{"step": "CH3C(CH3)CHC(CH3)CH3* → Hdmpd* + H*", "abbreviations": {"Hdmpd": "2,4-dimethyl-1,3-pentadiene, C7H12"}, "face": "Ru(10-11)", "about": "Part of a network of reactions for the thermal atomic layer deposition of Ru on itself. The slab was cut from the crystal at rev-vdW-DF2's lattice (a = 2.711, c = 4.276 Å), and is 6.5 Å thick, with its lowest 50% of atoms held. In rev-vdW-DF2 its surface energy is 10% above that of the lowest face that was tried, (0001). In rev-vdW-DF2's tests of this slab with Cl, CO and an adatom, a finer k-mesh than the energies' moved an energy of adsorption by up to 0.02 eV (1.0%), a wider cell (where the site was the same) by 0.008 eV (0.4%), and more held layers by 0.09 eV (4.8%), where the percentages are of those energies' mean size.", "method": "Plane-wave PAW DFT in our DFT code. rev-vdW-DF2 made the structures and vibrations, from starts that learned potentials proposed, and r²SCAN+rVV10, optB88-vdW and RPBE are single points on those structures. optB88-vdW is close kin to rev-vdW-DF2, so their agreement shows little, and RPBE has no dispersion, so it binds large fragments too weakly. A star marks what is adsorbed. Each fragment is alone in its cell on a clean face, where a film that grows is crowded and rough. Energies are electronic, with no zero-point energy unless they say so. The slab is Ru56, with its lowest 28 atoms held, in a cell of 0.93 nm² by 25 Å, with a dipole correction. Its k-mesh is 2×2 shifted for structures and 3×3 for energies, which are extrapolated from a Gaussian smearing of 0.2 eV. Each energy had a search for lower electronic states. rev-vdW-DF2's also tested for a magnet, and the other methods have spin only where it found one. Wavenumbers are with the slab held still, so by the reduced mass the stretch of a bond to one of its atoms is too low, by up to about half where that atom is much the lighter. Reactants and products are each at their lowest found, and apart, from runs that aren't among those timed here. Atoms count as bonded within 1.22 times the sum of their covalent radii plus 0.1 Å, and hollows of different stacking aren't told apart.", "search": "The learned potential PET-MAD began 18 scans and 40 guesses with the bonds half made, and refined the lowest, which it also tried at 24 other places. Another learned potential climbed from 32 copies of the lowest tops. DFT tried 3 of the lowest paths, and a lower one may exist. Moves between sites and conformers are taken to be faster than the step. One calculator jumped between all these structures, which is the likely cause of any warning on its trajectory's energy.", "known_errors": ["Against 15 barriers of small molecules on Ru, Rh, Ir and NiAl, derived from measurements (three are those of functionals that match molecular beams, one of them RPBE), the mean absolute error was 0.41 eV (46% of the mean size) in rev-vdW-DF2, 0.50 (55%) in r²SCAN+rVV10, 0.35 (39%) in optB88-vdW and 0.16 (18%) in RPBE. On average rev-vdW-DF2 put the 7 from the gas 0.56 eV (77%) too low, the 5 splittings on the surface 0.29 eV (31%) too low and the 3 recombinations 0.28 eV (22%) too high. In rev-vdW-DF2, 29 differences between them of over 0.2 eV (0.87 on average) were 58% off, and 86% had the right sign. So rev-vdW-DF2 missed our pass mark (0.2 eV and 25%, with differences under 50% off and 85% right in sign). RPBE met it. Trends between faces are barely tested. No measured case had a halogen, a precursor or a large ligand, or was on Mo or a silicide.", "A random 162 steps were searched again on PET-MAD alone, about three times as hard and from another seed. In rev-vdW-DF2 its top was over 0.1 eV lower (about 14% of a typical barrier) in 24, and that much higher in 11. Only 10 of the lower ones were converged saddles that lead to the products, and those were at most 0.5 eV lower.", "As a test of the program alone, VASP made r²SCAN+rVV10 single points on the same structures for 1099 steps of smaller fragments without spin. Its barriers differed from our DFT code's by a mean 0.004 eV (0.6% of their mean size), and by at most 0.03."], "outcome": "The top is a saddle that was converged on DFT's forces, with a negative curvature along its mode. DFT relaxations from its two sides gave the structures before and after it. Those could stop at 0.05 eV/Å, so either may be a shelf and no true minimum.", "top_above_the_reactants_eV": {"rev-vdW-DF2": 0.17, "r²SCAN+rVV10": 0.22, "optB88-vdW": 0.13, "RPBE": -0.07, "range": "0.29 eV, 197% of their mean size (0.09 eV without RPBE)"}, "reaction_energy_eV": {"rev-vdW-DF2": -0.75, "r²SCAN+rVV10": -0.78, "optB88-vdW": -0.74, "RPBE": -0.9, "range": "0.16 eV, 20% of their mean size (0.04 eV without RPBE)", "signs": "agree"}, "rates": {"about": "By transition-state theory, at kT/h over the highest in free energy of the top and the two sides, with no tunnelling, diffusion or count of equivalent paths. Where two fragments meet, a constant is per site, and is to be multiplied by both coverages. The adsorbate's atoms vibrate harmonically on a rigid slab, with imaginary modes and those under 50 cm⁻¹ raised to that, which understates the entropy of what is loosely bound.", "°C": [200, 300, 400], "forward": {"rev-vdW-DF2_zero_point_change_to_the_top_eV": -0.08, "rev-vdW-DF2_prefactor_over_the_top_at_300_°C_per_s": "1.7e+13", "log10_rate_constant_per_s": {"rev-vdW-DF2": [12.2, 12.5, 12.7], "r²SCAN+rVV10": [11.6, 12.0, 12.2], "optB88-vdW": [12.6, 12.8, 12.9], "RPBE": [13.0, 13.1, 13.1], "range": [1.4, 1.1, 0.9], "range_without_RPBE": [1.0, 0.8, 0.7]}}, "backward": {"rev-vdW-DF2_zero_point_change_to_the_top_eV": 0.01, "rev-vdW-DF2_prefactor_over_the_top_at_300_°C_per_s": "1.3e+13", "log10_rate_constant_per_s": {"rev-vdW-DF2": [3.2, 5.0, 6.2], "r²SCAN+rVV10": [2.2, 4.2, 5.5], "optB88-vdW": [3.7, 5.4, 6.6], "RPBE": [2.3, 4.2, 5.6], "range": [1.5, 1.2, 1.1], "range_without_RPBE": [1.5, 1.2, 1.1]}}}, "in_rev-vdW-DF2": {"apart": {"CH3C(CH3)CHC(CH3)CH3*": "C to 1 Ru (×2); C to 3 Ru; H to 1 Ru", "Hdmpd*": "C to 2 Ru; H to 1 Ru; C to 1 Ru (×3)", "H*": "H to 3 Ru"}, "along_the_path": {"before": {"eV_against_the_top_on_the_structures_mesh": -0.02, "parting_C13–H14_Å": 1.23, "bonded": "C to 1 Ru (×4); H to 1 Ru"}, "top": {"eV_against_the_top_on_the_structures_mesh": 0.0, "parting_C13–H14_Å": 1.39, "bonded": "C to 1 Ru (×4); H to 1 Ru"}, "after": {"eV_against_the_top_on_the_structures_mesh": -0.4, "parting_C13–H14_Å": 2.22, "bonded": "C to 1 Ru (×4); H to 3 Ru"}}, "at_the_top": {"bonds_to_the_slab_Å": {"C5–Ru(s)": [2.19], "C10–Ru(s)": [2.23], "C12–Ru(s)": [2.19], "C13–Ru(s)": [2.28], "H14–Ru(s)": [1.76]}, "own_bonds_Å": {"C1–C5": 1.52, "C5–C6": 1.52, "C5–C10": 1.44, "C10–C12": 1.48, "C12–C13": 1.46, "C13–H14": 1.39, "C12–C17": 1.52}, "bader_charge_e": -0.29, "bader_charges_e": {"C1": 0.02, "C5": -0.08, "C6": -0.01, "C10": -0.13, "C12": -0.08, "C13": -0.11, "C17": 0.01}, "work_function_eV": {"clean": 5.2, "with_it": 3.96}, "d_band_centre_of_the_bonded_atoms_when_clean_eV": -1.37, "largest_move_of_a_slab_atom_Å": 0.25, "wavenumbers_cm-1": "577i 58 85 96 157 172 184 210 238 267 291 304 311 322 386 398 426 477 537 631 741 834 861 899 927 949 962 998 1017 1026 1057 1089 1126 1205 1275 1313 1329 1345 1349 1375 1390 1404 1411 1425 1428 1445 1457 1592 2624 2858 2877 2887 2909 2921 2951 2974 2995 3004 3007 3104", "structure_Å": "C1 0.00 0.00 2.85; H2 -0.60 0.91 2.72; H3 -0.57 -0.81 2.37; H4 0.06 -0.21 3.94; C5 1.38 0.22 2.27; C6 1.92 1.59 2.66; H7 1.78 1.78 3.74; H8 1.34 2.42 2.17; H9 2.99 1.71 2.42; C10 2.38 -0.80 2.09; H11 3.42 -0.44 2.19; C12 2.32 -2.27 2.21; C13 1.10 -3.02 2.45; H14 0.48 -3.65 1.37; H15 0.20 -2.49 2.78; H16 1.25 -3.96 3.00; C17 3.59 -2.89 2.77; H18 3.58 -3.98 2.69; H19 4.49 -2.51 2.25; H20 3.69 -2.61 3.84; Ru(s) 1.57 -0.14 0.12; Ru(s) 1.63 -2.94 0.24"}}, "notes": ["In RPBE the top lies below the reactants or the products, so the barrier is only the rise to the higher of those."], "run_times": ["a search for a fragment's poses with the learned potential PET-MAD (76 atoms): 458 s on 16 vCPUs (AMD EPYC).", "a search for a step's saddles with the learned potential PET-MAD (76 atoms): 1,724 s on 16 vCPUs (Intel Xeon).", "rev-vdW-DF2 search for a saddle and its ends in our DFT code, with the learned potential PET-MAD choosing the steps (76 atoms): 489 s on 16 vCPUs (AMD EPYC).", "rev-vdW-DF2 relaxation of a slab in our DFT code (56 atoms): 27 s on 16 vCPUs (AMD EPYC).", "rev-vdW-DF2 single point on a slab in our DFT code, with a search for lower electronic states, 3 runs (56 to 76 atoms): 19 to 386 s each on 16 vCPUs (AMD EPYC).", "r²SCAN+rVV10 single point on a slab in our DFT code, with a search for lower electronic states, 2 runs (56 to 76 atoms): 107 to 180 s each on 16 vCPUs (AMD EPYC).", "optB88-vdW single point on a slab in our DFT code, with a search for lower electronic states, 2 runs (56 to 76 atoms): 68 to 87 s each on 16 vCPUs (Intel Xeon).", "RPBE single point on a slab in our DFT code, with a search for lower electronic states, 2 runs (56 to 76 atoms): 29 to 81 s each on 16 vCPUs (AMD EPYC, Intel Xeon).", "searches for saddles and their ends with a learned potential, and not DFT (76 atoms): 20 s on one shared H100.", "rev-vdW-DF2 force constants of an adsorbate by finite differences in our DFT code, 4 runs (76 atoms): 343 to 509 s each on 16 vCPUs (AMD EPYC, Intel Xeon)."]}